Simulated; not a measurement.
{"formula": "SrMgSi2P4", "space_group": "I-4", "property": "electric field gradients and quadrupole couplings", "method": {"name": "r²SCAN", "program": "dft", "known_error": "In our tests on 74 crystals, 83 quadrupole couplings of various elements lay typically 10% from the measured ones, and within 25% four times in five, though small ones can be far off."}, "notes": ["The gradients are for atoms at rest. Vzz is the tensor's principal value of largest size. A coupling is the size of eQVzz/h, for the isotope's tabulated quadrupole moment Q (Stone, IAEA, INDC(NDS)-0833, 2021). A site's number counts its element's sites in the structure's order.", "The remaining notes are on the crystal's structure and ground state.", "The gap in r²SCAN is typically 20 to 30% too narrow, by our tests."], "values": {"sites": {"Sr": {"Vzz_1e21_V_per_m2": 5.88, "asymmetry": 0.0, "isotope": "87Sr", "quadrupole_coupling_size_MHz": 43.4, "highest_NQR_line_MHz": 7.23}, "Mg": {"Vzz_1e21_V_per_m2": 2.46, "asymmetry": 0.0, "Vzz_axis": "along c", "isotope": "25Mg", "quadrupole_coupling_size_MHz": 11.8, "highest_NQR_line_MHz": 3.54}, "Si1": {"Vzz_1e21_V_per_m2": 0.73, "asymmetry": 0.0}, "Si2": {"Vzz_1e21_V_per_m2": 3.02, "asymmetry": 0.0}, "P": {"Vzz_1e21_V_per_m2": -6.99, "asymmetry": 0.66}}}, "structure": {"cell": {"a": 6.425, "c": 8.398}, "sites": [["Sr", "2a", 0, 0, 0], ["Mg", "2c", 0, 0.5, 0.25], ["Si", "2b", 0, 0, 0.5], ["Si", "2d", 0, 0.5, 0.75], ["P", "8g", 0.1786, 0.229, 0.6436]], "relaxed_in": "r²SCAN", "starting_structure": "a calculated one from the Open Quantum Materials Database"}, "ground_state": {"method": "r²SCAN", "program": "dft", "energy_above_hull_meV_per_atom": 85, "magnetic_order": "none"}, "run_times": {"this_property": ["r²SCAN single point with electric field gradients (8 atoms, 6×6×6 k-mesh): 9 s on 4 vCPUs (AMD EPYC)."]}}